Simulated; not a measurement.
{"property": "core-level binding energies and their shifts (XPS)", "surface": "bare Ru(0001)", "species": "What this step leaves on the surface.", "step": "Ligand's decomposition on a metal, on bare Ru(0001): first Et is adsorbed alone; and in this step it breaks at its C–H bond", "equation": "Et* → CH₂=CH₂* + H*", "notation": "A star marks what is bound to the surface.", "molecules": ["C₂H₆, ethane"], "structure_from": "r²SCAN+rVV10 in our DFT code relaxed it, after a search with a learned potential. In that functional the step's energy is -0.50 eV, where a negative one is downhill. That doesn't show that the step occurs, and the product may have lower forms.", "series": ["Core levels after a step on several surfaces: first Et is adsorbed alone; and in this step it breaks at its C–H bond, changing the surface", "Core levels after a step on bare Ru(0001): first L is adsorbed alone; and in this step it breaks at its C–H bond, changing the ligand L"], "slab": "The slab was cut from the bulk crystal, with 4 atomic layers. The lowest 2 are held at the bulk's places. Here its cell has 64 Ru, 2 C and 5 H in all, on 1.01 nm², which makes 0.99 of the added species per nm².", "definition": "A binding energy is the energy that takes one electron out of that atom's core shell, with the other electrons relaxed and the nuclei held, as in the main line of an X-ray photoelectron spectrum (XPS). It counts from the Fermi level. For a shift from a gas, the clean face's work function is added. A shift is this line less the other, so that a positive one is a higher binding energy. Its initial-state part is the change in the depth of the shell's Kohn–Sham level without a hole, and its final-state part is the rest, which is negative where the hole is better screened. Satellites, multiplets and vibrations are left out.", "method": "Plane-wave PAW DFT in VASP 6.6.1, in r²SCAN, RPBE and PBEsol, all on that one structure, with a cutoff of 450 eV, real-space projectors, Gaussian smearing of 0.15 eV, a shifted 3×3 mesh, and the Coulomb kernel cut off across the vacuum. The PAW files are Ru, C and H. Each energy is the difference of two self-consistent total energies, with and without the hole (ΔSCF). The hole is spherical and has no spin, and the rest of the core is frozen. The runs have no spin. The electron goes to the Fermi level. Our own classical correction, for a charge and its mirror image with the calculated dipole, takes out the repulsion of the hole's periodic images. Charges are Bader's, from critic2, and count the hole's own. They're only a rough guide to a shift, since a hole makes its atom's basin swell, and the border between two atoms of one element moves easily. So a species' gain of Bader electrons overstates what the hole draws from the slab, most of all where its atom is bonded to the surface. A bond here is a distance within about 0.4 Å of the sum of two covalent radii.", "scale": "The calculation gives only differences, so each functional is made to match one measured line of each element, which no shift depends on: C 1s at 290.84 eV in CH4 gas (as given by Wang and Chong, 2025); Ru 3d5/2 at 280 eV from the Fermi level in ruthenium (as given by the X-Ray Data Booklet).", "known_errors": "Our lab check was on faces of metals, clean and with atoms or small molecules. r²SCAN missed 19 measured shifts of the substrate's own top atoms by 0.07 eV on average, or 20% of their mean size (RPBE by 0.06 eV and PBEsol by 0.06 eV), and by 0.1 at most, and had the right sign in 15 of the 15 of 0.2 eV or more. It missed 34 binding energies by 0.20 eV on average, or 0.05% (RPBE by 0.26 eV and PBEsol by 0.27 eV), and by 0.7 at most. In a change of those from one species or surface to another it missed by 0.29 eV, or 23% of the changes' mean size. That met our own marks. On the molecules by which we chose the PAW files, r²SCAN's shifts differed on average from those of all-electron PySCF, whose whole core relaxes, by 0.05 eV for C (1%; 10 molecules; 0.03 eV in the final-state part alone) and 0.34 eV for Ru (5%; 3 molecules; 0.07 eV in the final-state part alone). In tests on Al, Cu or Ru, a line moved by 0.02 eV on average and 0.07 at most with the holes twice as far apart, at the same coverage (6 holes, in PBEsol); by 0.01 eV on average and 0.02 at most with a finer k-mesh (6 holes, in PBEsol); by 0.04 eV on average and 0.14 at most with a cutoff of 600 eV and exact projectors (6 holes, in r²SCAN). At the top of a tall species the holes' distance moved one by 0.11 eV. No thicker slab of a metal was tested. No shift of a surface species from a free molecule was checked against measurements, and such a one also has the error of the face's vacuum level. The lines are for this coverage, and include the field of the species in the other cells. In three PBEsol tests outside metals, a quarter of the coverage moved a line by 0.14 to 0.37 eV, or 14 to 27% of the species' change to the vacuum level. A line also depends on its structure: bonds 0.02 Å shorter moved one molecule's Hf 4f by 0.22 eV.", "substrate": {"about": "Its own lines are of a hole in a supercell of 96 atoms of the bulk crystal, at the slab's calculated lattice. The scales' crystals have lattices of their own, so even a pure metal's line can differ a little from the one that sets its scale.", "binding_energy_eV": {"Ru 3d5/2": {"r²SCAN": 279.99, "RPBE": 280.0, "PBEsol": 279.99}}, "clean_face's_work_function_eV": {"r²SCAN": 5.05, "RPBE": 4.87, "PBEsol": 5.17}, "work_function_with_the_species_in_r²SCAN_eV": 4.48}, "lines": [{"line": "C 1s", "atom": "C1", "which_is": "C in C2H4, bonded to 2 H and C, and to 2 Ru of the surface", "atoms_like_it_with_itself": 2, "bond_lengths_ang": {"H": [1.09, 1.14], "C": [1.45], "surface Ru": [2.18, 2.33]}, "height_over_the_clean_face's_outermost_heavy_atom_ang": 1.9, "binding_energy_eV": {"r²SCAN": 284.31, "RPBE": 284.34, "PBEsol": 284.42}, "shifts": [{"from": "free C2H6's C bonded to 3 H and C", "eV": {"r²SCAN": -1.37, "RPBE": -1.5, "PBEsol": -1.16}, "initial-state_part_in_r²SCAN_eV": 2.6, "final-state_part_in_r²SCAN_eV": -3.97}], "in_r²SCAN": {"bader_charge_without_and_with_the_hole_e": [-0.25, -1.16], "species'_gain_of_bader_electrons_with_the_hole": 0.79, "correction_for_the_hole's_images_already_included_eV": -0.01}}, {"line": "Ru 3d5/2", "atom": "Ru2", "which_is": "surface Ru bonded to H and 9 Ru, and to 2 C of the species", "atoms_like_it_with_itself": 1, "bond_lengths_ang": {"H": [1.87], "Ru": "2.65 to 2.80", "species C": [2.18, 2.18]}, "height_over_the_clean_face's_outermost_heavy_atom_ang": 0.2, "binding_energy_eV": {"r²SCAN": 279.95, "RPBE": 279.96, "PBEsol": 279.95}, "shifts": [{"from": "the substrate's own line", "eV": {"r²SCAN": -0.05, "RPBE": -0.04, "PBEsol": -0.04}, "initial-state_part_in_r²SCAN_eV": -0.06, "final-state_part_in_r²SCAN_eV": 0.01}], "in_r²SCAN": {"bader_charge_without_and_with_the_hole_e": [0.19, -0.12], "correction_for_the_hole's_images_already_included_eV": 0.0}}, {"line": "Ru 3d5/2", "atom": "Ru3", "which_is": "surface Ru bonded to H and 9 Ru", "atoms_like_it_with_itself": 2, "bond_lengths_ang": {"H": [1.9], "Ru": "2.58 to 2.80"}, "height_over_the_clean_face's_outermost_heavy_atom_ang": 0.0, "binding_energy_eV": {"r²SCAN": 279.65, "RPBE": 279.66, "PBEsol": 279.67}, "shifts": [{"from": "the substrate's own line", "eV": {"r²SCAN": -0.34, "RPBE": -0.34, "PBEsol": -0.32}, "initial-state_part_in_r²SCAN_eV": -0.27, "final-state_part_in_r²SCAN_eV": -0.07}], "in_r²SCAN": {"bader_charge_without_and_with_the_hole_e": [0.01, -0.27], "correction_for_the_hole's_images_already_included_eV": 0.0}}, {"line": "Ru 3d5/2", "atom": "Ru4", "which_is": "surface Ru bonded to H and 9 Ru, and to C of the species", "atoms_like_it_with_itself": 2, "bond_lengths_ang": {"H": [1.95], "Ru": "2.58 to 2.77", "species C": [2.33]}, "height_over_the_clean_face's_outermost_heavy_atom_ang": 0.0, "binding_energy_eV": {"r²SCAN": 279.77, "RPBE": 279.78, "PBEsol": 279.8}, "shifts": [{"from": "the substrate's own line", "eV": {"r²SCAN": -0.22, "RPBE": -0.22, "PBEsol": -0.2}, "initial-state_part_in_r²SCAN_eV": -0.2, "final-state_part_in_r²SCAN_eV": -0.02}], "in_r²SCAN": {"bader_charge_without_and_with_the_hole_e": [0.03, -0.24], "correction_for_the_hole's_images_already_included_eV": 0.0}}], "agreement_of_the_functionals": {"shifts_whose_sign_they_agree_on": 3, "shifts_whose_sign_they_disagree_on": 0, "other_shifts_within_0.1_eV_of_zero_in_one_or_more": 1, "their_mean_span": "0.10 eV, or 20% of the shifts' mean size"}, "clean_face's_top_atoms'_binding_energies_in_r²SCAN_eV": ["Ru bonded to 9 Ru, 0.0 Å deep: 279.65", "Ru bonded to 12 Ru, 2.0 Å deep: 280.16"], "structure": {"about": "In Å, with z along the outward normal. The atoms with lines are numbered, and the rest of the species and the slab's nearest atoms follow.", "cell_ang": [[10.788, 0.0, 0.0], [-5.394, 9.343, 0.0], [0.0, 0.0, 19.0]], "atoms": ["C1 0.00 0.00 0.00", "Ru2 0.72 1.06 -1.76", "Ru3 -3.31 -5.84 -1.91", "Ru4 -0.66 -1.19 -1.89", "C 1.45 0.00 0.00", "H 1.91 -1.04 0.05", "H 2.00 0.65 0.67", "H -0.46 -1.04 0.05", "H -0.55 0.65 0.67", "H 0.72 2.70 -0.85", "Ru 2.11 -1.19 -1.89", "Ru -1.98 -0.41 -3.97", "Ru -4.67 -5.09 -3.97", "Ru -1.97 -5.08 -3.97", "Ru -0.63 -2.76 -3.97", "Ru -3.32 -7.42 -3.98", "Ru 0.72 -0.40 -3.97", "Ru -1.99 -3.54 -1.92", "Ru -3.35 -1.20 -1.93", "Ru -4.67 -3.52 -1.92", "Ru -0.62 -5.86 -1.92", "Ru -2.01 1.16 -1.93", "Ru -6.03 -5.84 -1.90", "Ru -1.94 -8.19 -1.93", "Ru -0.62 1.93 -3.98", "Ru 0.72 -3.55 -1.92", "Ru -6.00 -1.20 -1.93", "Ru -7.35 -3.55 -1.92"]}, "run_times": ["the ground state of a slab in VASP, in PBEsol and then RPBE and then r²SCAN (71 atoms): 1,150 s on 16 vCPUs (Intel Xeon).", "a core hole of a slab in VASP, in PBEsol and then RPBE and then r²SCAN, 4 runs (71 atoms): 935 to 1,905 s each on 16 vCPUs (AMD EPYC)."]}